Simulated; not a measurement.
{"formula": "YNiAl4Ge2", "space_group": "R-3m", "property": "Bader charges", "method": {"name": "r²SCAN, with Bader's analysis of the density", "program": "our DFT code", "known_error": "In our tests on over 100 crystals, our DFT code's and VASP's mean charges of an element differed by 0.01 e in the median, and by about 0.3 e at most, in perchlorates, where our DFT code's match a calculation with all the electrons."}, "notes": ["Sites are numbered by element in the order of the structure's list, and are given only where an element's atoms differ by 0.05 e or more.", "A Bader charge is not an oxidation state: in a salt it's usually smaller, and in an alloy it also counts how the atoms share the space.", "Our own script averages the atoms' charges, and gives any maximum of the density on a bond between two like atoms of a non-metal or metalloid to those atoms.", "Electrons between the atoms, as in an electride, count as an atom's unless the density has a maximum there."], "values": {"mean_charges_e": {"Y": 1.71, "Ni": -3.81, "Al": 1.72, "Ge": -2.38}, "charges_of_unlike_sites_e": {"Al1": 1.68, "Al2": 1.75}, "mean_basin_volumes_Å3": {"Y": 16.1, "Ni": 30.7, "Al": 8.5, "Ge": 33.4}}, "structure": {"cell": {"a": 4.071, "c": 30.847}, "sites": [["Y", "3a", 0, 0, 0], ["Ni", "3b", 0, 0, 0.5], ["Al", "6c", 0, 0, 0.189], ["Al", "6c", 0, 0, 0.423], ["Ge", "6c", 0, 0, 0.2764]], "relaxed_in": "r²SCAN", "starting_structure": "a calculated one from the Open Quantum Materials Database"}, "ground_state": {"method": "r²SCAN", "program": "our DFT code", "energy_above_hull_meV_per_atom": 0, "magnetic_order": "none"}, "run_times": {"this_property": ["Our DFT code, r²SCAN single point with Bader charges (8 atoms, 722 k-points): 12 s on 4 vCPUs (AMD EPYC)."]}}